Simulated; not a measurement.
{"material": "amorphous In₆₈Sn₃₂ oxide", "family": "amorphous oxide semiconductors", "design": {"base": "In", "second": "Sn", "second_percent": 32, "third": null, "third_percent": 0, "fourth": null, "fourth_percent": 0}, "nominal_atomic_percent": {"In": 25.56, "O": 62.41, "Sn": 12.03}, "method": "The learned potential PET-MAD-S 1.6 cooled 6 melts of about 100 atoms (starting temperature 3600 to 4000 K) at 79 to 260 K/ps, with its pressure corrected to DFT's, to 45% of their starting temperature, and then to 300 K in a few ps. r²SCAN+rVV10 then relaxed each glass's atoms and volume at 0 K. Springs kept the hot anions from pairing. So fast a quench leaves more disorder than a real glass has, and the composition may really crystallise or unmix. VASP then calculated the cells in r²SCAN+rVV10 at one k-point, without spin. A cell counts as relaxed if no force is over 0.15 eV/Å. A learned potential proposes how the ions follow a strain or a field, and directions in which it slides are pinned. That can leave one cell's modulus a fifth too high. The moduli are Voigt's averages, an upper bound. Neighbours are counted within 1.32 times the cation's usual distance to its three nearest anions, and their means are over the cations. The mean bond length averages each kind of bond's median. The formation energy is from the elements' crystals and molecules, whose runs had their own cutoff and k-meshes, with no correction. The electrons' responses are plain r²SCAN's. ε∞ is from our DFT code, by perturbation theory on a 3×3×3 mesh, with the cells as VASP had relaxed them. The ions' part of κ is VASP's, with Born charges from a finite field at one k-point. The spectrum is VASP's, of independent electrons on a 3×3×3 mesh, with the empty bands raised by HSE06's shift. Tauc's line is fitted where α is 30,000 to 200,000 per cm, and no gap is given where it ends well below the cells' lowest transitions. The index is at 633 nm, from our DFT code's ε∞, with that spectrum's dispersion.", "check_against_measurements": {"summary": "Against measurements on dense films and bulk glasses of oxides and oxynitrides, this method's mean error, and its root-mean-square error in a change, were: density 1% low and 5% (45 cases); Young's modulus 18% low and 21% (29 cases); index 1% high and 3% (34 cases); dielectric constant κ 3% low and 37% (76 cases); Tauc gap 13% low and 23% (31 cases, and 1 with no value). Over amorphous materials of all sorts, they were 1% high and 2% for 50 bond lengths, and 1% high and 13% for 53 coordination numbers. No formation energy or thermal conductivity was compared. Those cases had ε∞ from VASP's finite field at one k-point, so the index and κ with our DFT code's ε∞ haven't been compared with measurements.", "properties": {"density": {"bar": "met", "least_change_taken_as_resolved": "12%"}, "Young's modulus": {"bar": "missed, with an error in a change of 21% (23% among films), against a bar of 11% and 64% for predicting no change", "least_change_taken_as_resolved": "26%"}, "refractive index": {"bar": "missed, with an error in a change of 4.1% among films, against a bar of 3.5% and 19% for predicting no change", "least_change_taken_as_resolved": "7%"}, "dielectric constant κ": {"bar": "missed, with an error in a change of 37% (45% among films), against a bar of 15% and 90% for predicting no change", "least_change_taken_as_resolved": "57%"}, "mean bond length": {"bar": "missed, with an error in a change of 2.7% among films, against a bar of 2% and 22% for predicting no change", "least_change_taken_as_resolved": "4%"}, "mean coordination number": {"bar": "missed, with an error in a change of 13% (15% among films), against a bar of 10% and 69% for predicting no change", "least_change_taken_as_resolved": "17%"}}}, "density_g_per_cm3": {"mean": 6.753, "standard_error": 0.049, "cells": 6}, "youngs_modulus_gpa": {"mean": 110.516, "standard_error": 5.201, "cells": 6}, "refractive_index": {"mean": 2.189, "standard_error": 0.019, "cells": 4}, "static_dielectric_constant": {"mean": 15.449, "standard_error": 0.642, "cells": 4}, "mean_coordination": {"mean": 5.695, "standard_error": 0.031, "cells": 6}, "mean_bond_length_angstrom": {"mean": 2.13, "standard_error": 0.001, "cells": 6}, "formation_energy_ev_per_atom": {"mean": -1.765, "standard_error": 0.007, "cells": 6}, "reuss_lower_bound_on_youngs_modulus_gpa": 98.332, "neighbours": {"In": {"O": {"number": 5.675, "median_distance_angstrom": 2.163}}, "O": {"In": {"number": 2.331, "median_distance_angstrom": 2.163}, "Sn": {"number": 1.101, "median_distance_angstrom": 2.06}}, "Sn": {"O": {"number": 5.736, "median_distance_angstrom": 2.06}}}, "notes_on_the_results": {"remarks": ["3 of the 6 melts showed Bragg peaks at first, and ended amorphous only when cooled again, faster.", "HSE06's highest filled and lowest empty levels at Γ, which may be a defect's, lie 2.10, 2.20, 2.01, 2.01 eV apart in the cells. It puts the six levels on each side of the gap 1.08 eV further apart, on average, than r²SCAN does.", "No Tauc gap is given, since the fitted line ends below the cells' lowest transitions.", "The cells' own indices are 2.153, 2.157, 2.221, 2.223, and those cells' mean density is 6.731 g/cm³."]}, "run_times": ["r²SCAN response to a field in our DFT code, 4 runs (96 to 101 atoms): 29 to 35 s each on one H100."]}